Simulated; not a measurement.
{"step": "MoO* → Mo* + O*", "covered_by": "Si*, 20 in the cell, or 14.8 a nm²", "face": "Mo₃Si(110)", "about": "Part of a network of reactions for the thermal atomic layer deposition of Mo3Si on itself. The slab was cut from the crystal at rev-vdW-DF2's lattice (a = 4.891 Å), and is 6.7 Å thick, with its lowest 44% of atoms held and Si outermost. In rev-vdW-DF2 it had the lowest surface energy of 15 endings of 5 low-index faces that aren't polar, each in its smallest cell, at chemical potentials midway between those of the film's equilibria with its two neighbouring solids. In rev-vdW-DF2's tests of this slab with Cl, CO and an adatom, a finer k-mesh than the energies' moved an energy of adsorption by up to 0.008 eV (0.5%), a wider cell (where the site was the same) by 0.005 eV (0.3%), and more held layers by 0.05 eV (3.1%), where the percentages are of those energies' mean size.", "method": "Plane-wave PAW DFT in our DFT code. rev-vdW-DF2 made the structures and vibrations, from starts that learned potentials proposed, and r²SCAN+rVV10, optB88-vdW and RPBE are single points on those structures. optB88-vdW is close kin to rev-vdW-DF2, so their agreement shows little. RPBE has no dispersion, so it binds large fragments too weakly, to the slab and to each other. A star marks what is adsorbed. Energies are electronic, with no zero-point energy unless they say so. PET-MAD ran with D3 dispersion. The slab is Mo48Si24, with its lowest 32 atoms held, in a cell of 1.35 nm² by 25 Å, with a dipole correction. Its k-mesh is 2×2 shifted for structures and 3×3 shifted for energies, which are extrapolated from a Gaussian smearing of 0.2 eV. Each energy had a search for lower electronic states. rev-vdW-DF2's also tested for a magnet, and the other methods have spin only where it found one. In a bond or a structure the slab's atoms are marked (s) and the layer's (l), and z is from the slab's highest atom under the layer alone. Atoms count as bonded within 1.22 times the sum of their covalent radii plus 0.1 Å, and hollows of different stacking aren't told apart. Wavenumbers are with the slab held still, so by the reduced mass the stretch of a bond to one of its atoms is too low, by up to about half where that atom is much the lighter. The layer is held still too, so the stretch of a heavy atom's bond to one of its light atoms can be several times too low. The layer serves as the surface. Its atoms stay near their places in the lowest arrangement found in which all touch the slab, and none of the slab's moves by over about 1.8 Å. Each energy is taken against that layer alone. Whatever the equation names is added to the whole layer. Whether such a layer would form, or last at a process's temperature, isn't tested here. Each reactant and product is at its lowest found, in a cell of its own with the whole layer.", "the_layer_alone_in_rev-vdW-DF2": {"copies_by_their_bonds": {"Si to 3 Mo and 2 Si": 8, "Si to 2 Mo and 1 Si": 4, "Si to 1 Mo and 1 Si": 4, "Si to 2 Mo and 2 Si": 2, "Si to 1 Mo": 2}, "contacts_of_bonding_length_between_copies": {"Si–Si": 27}}, "search": "The learned potential PET-MAD began 18 scans and 40 guesses with the bonds half made, and refined the lowest. DFT tried 2 of its lowest paths, and a lower one may exist. Moves between sites are taken to be faster than the step.", "known_errors": ["Against 15 barriers of small molecules on Ru, Rh, Ir and NiAl, derived from measurements (three are those of functionals that match molecular beams, one of them RPBE), the mean absolute error was 0.41 eV (46% of the mean size) in rev-vdW-DF2, 0.50 (55%) in r²SCAN+rVV10, 0.35 (39%) in optB88-vdW and 0.16 (18%) in RPBE. On average rev-vdW-DF2 put the 7 from the gas 0.56 eV (77%) too low, the 5 splittings on the surface 0.29 eV (31%) too low and the 3 recombinations 0.28 eV (22%) too high. In rev-vdW-DF2, 29 differences between them of over 0.2 eV (0.87 on average) were 58% off, and 86% had the right sign. So rev-vdW-DF2 missed our pass mark (0.2 eV and 25%, with differences under 50% off and 85% right in sign). RPBE met it. Trends between faces are barely tested. No measured case had a halogen, a precursor or a large ligand, or was on Mo or a silicide.", "In all 26 whole reactions that were checked against tabulated enthalpies (of metal halides, carbonyls and RuO₄), all four methods put the way from the gaseous precursor to the film too far uphill, by a mean 1.6 to 1.9 eV a molecule (47% to 57% of the mean size). Their spread doesn't show this error, and how it's shared among the steps is unknown.", "That check is of clean faces. Among spectators only two values were checked, water's binding among O on Ru and CO's barrier to burning among O on Rh (with 0.44 of a layer, against the measured 0.5), and the mean absolute error was 0.18 eV (20% of the mean size) in rev-vdW-DF2, 0.33 (37%) in r²SCAN+rVV10, 0.18 (21%) in optB88-vdW and 0.27 (30%) in RPBE. These are too few for a pass.", "A lower arrangement may exist. A fragment that is no step's reactant has seldom had such a start.", "Of 161 random states and tops on covered faces, a search twice as long from another seed found one lower by over 0.1 eV for 29 (18%), by 1.12 eV at most, and only a higher one for 25. It found one for 1 of the 2 that had none.", "In 14 random cases with no spin in the narrower cells, VASP's r²SCAN+rVV10 gave the saddles' heights over their two ends within 0.008 eV of this program's on average (1.0% of their mean size), and 0.04 eV at worst."], "outcome": "The top is a saddle that was converged on DFT's forces, with a negative curvature along its mode. DFT relaxations from its two sides gave the structures before and after it. Those could stop at 0.05 eV/Å, so either may be a shelf and no true minimum.", "top_above_the_reactants_eV": {"covered": {"rev-vdW-DF2": 0.7, "r²SCAN+rVV10": 0.67, "optB88-vdW": 0.72, "RPBE": 0.71, "range": "0.05 eV, 7% of their mean size (0.05 eV without RPBE)"}, "clean": {"rev-vdW-DF2": 0.93, "r²SCAN+rVV10": 0.95, "optB88-vdW": 0.92, "RPBE": 1.0}}, "top_above_the_products_eV": {"covered": {"rev-vdW-DF2": 1.34, "r²SCAN+rVV10": 1.47, "optB88-vdW": 1.57, "RPBE": 1.25, "range": "0.32 eV, 23% of their mean size (0.23 eV without RPBE)"}, "clean": {"rev-vdW-DF2": 0.31, "r²SCAN+rVV10": 0.29, "optB88-vdW": 0.3, "RPBE": 0.27}}, "reaction_energy_eV": {"covered": {"rev-vdW-DF2": -0.65, "r²SCAN+rVV10": -0.8, "optB88-vdW": -0.85, "RPBE": -0.53, "range": "0.32 eV, 45% of their mean size (0.20 eV without RPBE)", "signs": "agree"}, "clean": {"rev-vdW-DF2": 0.62, "r²SCAN+rVV10": 0.66, "optB88-vdW": 0.62, "RPBE": 0.72}}, "rise_of_the_top_from_the_clean_face_eV": {"rev-vdW-DF2": -0.51, "r²SCAN+rVV10": -0.77, "optB88-vdW": -0.43, "RPBE": -0.62, "range": "0.34 eV, 58% of their mean size (0.34 eV without RPBE)", "signs": "agree"}, "rates": {"about": "By transition-state theory, at kT/h over the highest in free energy of the top and the two sides, with no tunnelling, diffusion or count of equivalent paths. Where two fragments meet, a constant is per site, and is to be multiplied by both coverages. The adsorbate's atoms vibrate harmonically on a rigid slab, with imaginary modes and those under 50 cm⁻¹ raised to that, which understates the entropy of what is loosely bound. They leave out the layer's own vibrations and the entropy of its arrangements.", "°C": [200, 300, 400], "forward": {"rev-vdW-DF2_zero_point_change_to_the_top_eV": -0.02, "rev-vdW-DF2_prefactor_over_the_top_at_300_°C_per_s": "4.3e+12", "log10_rate_constant_per_s": {"rev-vdW-DF2": [5.4, 6.7, 7.6], "r²SCAN+rVV10": [5.7, 6.9, 7.8], "optB88-vdW": [5.1, 6.4, 7.4], "RPBE": [5.2, 6.5, 7.4], "range": [0.6, 0.5, 0.4], "range_without_RPBE": [0.6, 0.5, 0.4]}}, "backward": {"rev-vdW-DF2_zero_point_change_to_the_top_eV": -0.03, "rev-vdW-DF2_prefactor_over_the_top_at_300_°C_per_s": "6.5e+12", "log10_rate_constant_per_s": {"rev-vdW-DF2": [-1.2, 1.2, 3.0], "r²SCAN+rVV10": [-2.6, 0.1, 2.0], "optB88-vdW": [-3.7, -0.7, 1.3], "RPBE": [-0.2, 2.1, 3.7], "range": [3.5, 2.8, 2.4], "range_without_RPBE": [2.5, 1.9, 1.7]}}}, "in_rev-vdW-DF2": {"apart": {"MoO*": "Mo to 1 Mo and 6 Si; O to 1 Si", "Mo*": "Mo to 1 Mo and 6 Si", "O*": "O to 2 Si"}, "along_the_path": {"before": {"eV_against_the_top_on_the_structures_mesh": -0.01, "parting_Mo1–O2_Å": 2.38, "bonded": "Mo to 1 Mo and 6 Si; O to 2 Si"}, "top": {"eV_against_the_top_on_the_structures_mesh": 0.0, "parting_Mo1–O2_Å": 2.63, "bonded": "Mo to 1 Mo and 6 Si; O to 2 Si"}, "after": {"eV_against_the_top_on_the_structures_mesh": -0.36, "parting_Mo1–O2_Å": 3.62, "bonded": "Mo to 1 Mo and 6 Si; O to 2 Si"}}, "at_the_top": {"bonds_to_the_slab_Å": {"Mo1–Si(l)": [2.42, 2.43, 2.47, 2.56, 2.75], "Mo1–Si(s)": [2.48], "Mo1–Mo(s)": [3.18], "O2–Si(l)": [1.72, 1.79]}, "bader_charge_e": -1.4, "bader_charges_e": {"Mo1": 0.18, "O2": -1.58}, "work_function_eV": {"the_layer_alone": 4.7, "with_it": 4.6}, "wavenumbers_cm-1": "119 190 197 210 381 563", "structure_Å": "Mo1 0.00 0.00 2.09; O2 2.24 -1.28 2.60; Mo(s) -1.66 0.01 -0.62; Si(s) 0.65 -0.92 -0.11; Si(l) 1.70 1.13 0.71; Si(l) -1.39 -1.94 1.60; Si(l) -2.52 0.34 1.83; Si(l) 1.26 -2.43 1.78; Si(l) -0.75 1.98 0.94; Si(l) 3.43 -1.11 1.27"}}, "doubts": ["Some of these results are doubtful; see the notes after them."], "notes_on_the_results": {"doubts": ["MoO* moves distant atoms of the slab or the layer by up to 0.59 Å, so its energy may include a change of the face itself.", "In rev-vdW-DF2 1 of 5 starts of MoO* didn't stay as they were. The lowest of those moved an atom of the surface by 1.6 Å, 0.15 eV above the given state.", "O* moves distant atoms of the slab or the layer by up to 0.68 Å, so its energy may include a change of the face itself.", "On a rigid slab the saddle has no imaginary mode, so its lowest one is left out of the rates."]}, "run_times": ["a search for a fragment's layers with the learned potential PET-MAD (104 atoms): 2,033 s on 16 vCPUs (AMD EPYC).", "anneals by molecular dynamics, and relaxations with a learned potential, and not DFT (92 atoms): 119 s on one shared H100.", "relaxations with a learned potential, and not DFT (92 atoms): 2 s on one shared H100.", "rev-vdW-DF2 relaxation of a slab in our DFT code, 5 runs (92 atoms): 88 to 274 s each on 16 vCPUs (AMD EPYC, Intel Xeon).", "rev-vdW-DF2 single point on a slab in our DFT code, with a search for lower electronic states, 4 runs (92 to 94 atoms): 17 to 721 s each on 16 vCPUs (AMD EPYC, Intel Xeon).", "a search for a fragment's poses with the learned potential PET-MAD (94 atoms): 484 s on 16 vCPUs (Intel Xeon).", "a search for a step's saddles with the learned potential PET-MAD (94 atoms): 2,337 s on 16 vCPUs (Intel Xeon).", "rev-vdW-DF2 search for a saddle and its ends in our DFT code, with the learned potential PET-MAD choosing the steps (94 atoms): 1,944 s on 16 vCPUs (AMD EPYC).", "r²SCAN+rVV10 single point on a slab in our DFT code, with a search for lower electronic states, 2 runs (92 to 94 atoms): 148 to 210 s each on 16 vCPUs (AMD EPYC, Intel Xeon).", "optB88-vdW single point on a slab in our DFT code, with a search for lower electronic states, 2 runs (92 to 94 atoms): 52 to 67 s each on 16 vCPUs (AMD EPYC).", "RPBE single point on a slab in our DFT code, with a search for lower electronic states, 2 runs (92 to 94 atoms): 129 to 173 s each on 16 vCPUs (Intel Xeon).", "rev-vdW-DF2 force constants of an adsorbate by finite differences in our DFT code (94 atoms): 270 s on 16 vCPUs (AMD EPYC)."]}